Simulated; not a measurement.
{"formula": "Ti2Rh9Pd", "space_group": "P4/mmm", "property": "plasma frequency and Fermi velocity", "method": {"name": "r²SCAN", "program": "The DFT code and BoltzTraP2 26.3.1", "known_error": "In our tests on 28 metals, its plasma frequencies missed the measured ones by 13% in the median and were mostly too high, most of all in the magnets Fe and FeSn, at 1.7 and 2.6 times the measured."}, "notes": ["BoltzTraP2 interpolated the bands from 1944 irreducible k-points. The sums over the Fermi surface are at 300 K, without spin–orbit coupling. The plasma frequency is Drude's, unscreened. All electrons are taken to have one mean free path λ, which isn't calculated. Correlations that make electrons heavier are left out."], "structure": {"cell": {"a": 3.818, "c": 11.504}, "sites": [["Ti", "2g", 0, 0, 0.3339], ["Rh", "1c", 0.5, 0.5, 0], ["Rh", "2e", 0, 0.5, 0.5], ["Rh", "2h", 0.5, 0.5, 0.3343], ["Rh", "4i", 0, 0.5, 0.1698], ["Pd", "1a", 0, 0, 0]], "relaxed_in": "r²SCAN", "starting_structure": "a calculated one from the Alexandria database"}, "values": {"plasma_frequency_eV": 4.72, "rms_fermi_velocity_1e5_m_per_s": 3.73, "resistivity_times_mean_free_path_1e-16_ohm_m2": 9.29, "lowest_plasma_frequency_eV": 3.45, "highest_plasma_frequency_eV": 5.23, "resistivity_times_mean_free_path_along_best_axis_1e-16_ohm_m2": 7.61, "resistivity_times_mean_free_path_along_worst_axis_1e-16_ohm_m2": 16.7}, "ground_state": {"method": "r²SCAN", "program": "dft", "energy_above_hull_meV_per_atom": 31, "magnetic_order": "none"}, "notes_on_the_results": {"notes": ["The plasma frequency is 5.23 eV in the ab plane and 3.45 along c, with a root mean square of 4.72. On their own k-mesh, these sums have 0.86 states per eV and atom at the Fermi level.", "The resistivity times λ is 7.61 × 10⁻¹⁶ Ω m² in the ab plane and 16.7 along c, with a harmonic mean of 9.29."]}, "run_times": {"this_property": ["r²SCAN single point with band energies (12 atoms, 256 k-points, bands at 56 k-points): 23 s on 4 vCPUs (Intel Xeon).", "r²SCAN single point with band energies, 10 runs (12 atoms, 256 k-points): from 14 s to 43 s (both of those: bands at 320 k-points) on 16 vCPUs, summing to 4.6 min.", "BoltzTraP2, band interpolation and Boltzmann transport, 5 runs (12 atoms, 16 bands): from 6 s (56 irreducible k-points) to 51 s (1,944 irreducible k-points) on 4 vCPUs (AMD EPYC), summing to 88 s.", "Together these used 82 vCPU-minutes."]}}